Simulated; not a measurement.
{"formula": "SrLaCoO4", "space_group": "I4mm", "property": "lattice thermal conductivity", "of": {"temperature_K": 600}, "method": {"name": "the phonons' Boltzmann equation with three-phonon, four-phonon and isotope scattering, and wave-like tunnelling between branches, on forces from r²SCAN+U", "program": "The DFT code, phono3py 4.13 and FourPhonon 1.3, with our own scripts for the force constants", "known_error": "In our test of r²SCAN near 300 K on 7 crystals with such strongly damped phonons, it was typically a factor of 1.4 from the measured value, and mostly too low."}, "notes": ["The crystal is taken as perfectly ordered, and any mixing of its elements on one kind of site, as in a solid solution, would usually lower the conductivity, and greatly if their masses differ widely.", "The conductivity is a mean over directions, for the perfect lattice as it is at 0 K, whether or not that survives to this temperature.", "The force constants were fitted to the forces in 148 randomly displaced supercells, with Born charges found by perturbation theory with r²SCAN+U.", "The strongest bonds set the cubic forces' share, which says little of a loosely held atom.", "The carriers' medians are weighted by the heat that each mode carries, and that of the free path needn't be the product of the other two. These medians follow whichever modes still carry the heat, so more scattering can raise them.", "Branches are counted from the lowest at each wavevector.", "The phonons' mesh has 1,690 wavevectors, and a listed mode's share of the heat is that of all its equivalent wavevectors together. The modes nearest Γ also stand for the longer waves that the mesh misses, so their shares, and those of the lowest frequencies, depend on the mesh.", "Tunnelling between branches is in the conductivity, and is left out of the shares of the heat and of the medians.", "An element's sites are numbered in the order in which the structure lists them.", "Wavevectors q are in the reciprocal axes of the conventional cell.", "The remaining notes are on the crystal's structure and ground state.", "In a compound of low-spin Fe, Co or Ni without moments, the gap in r²SCAN+U can be too wide as well as too narrow."], "caution": "Some of these results are doubtful; see the notes after them.", "values": {"conductivity_W_per_m_K": 3.7, "conductivity_by_axis_W_per_m_K": {"a": 3.9, "b": 3.9, "c": 3.3}, "isotopically_pure_conductivity_W_per_m_K": 3.7, "conductivity_in_100_nm_grains_W_per_m_K": 2.9, "conductivity_by_axis_within_one_100_nm_grain_W_per_m_K": {"a": 3.1, "b": 3.1, "c": 2.5}, "frequency_below_which_heat_is_carried_in_100_nm_grains_cm-1": {"50%": 91, "90%": 371}, "percent_of_heat_by_the_lowest_three_branches_in_100_nm_grains": 62, "lattice_thermal_diffusivity_mm2_per_s": 1.2, "isochoric_heat_capacity_MJ_per_m3_K": 3.08, "heat_carriers": {"median_free_path_nm": 18, "median_speed_km_per_s": 3.4, "median_lifetime_ps": 4.0, "percent_of_heat_capacity_that_carries_half_the_heat": 0.69}, "frequency_below_which_heat_is_carried_cm-1": {"50%": 68, "90%": 277}, "percent_of_heat_by_frequency_cm-1": {"0 to 50": 31, "50 to 100": 35, "100 to 150": 12, "150 to 200": 6, "200 to 250": 4, "250 to 300": 4, "300 to 350": 1, "350 to 400": 2, "400 to 450": 2, "over 450": 4}, "percent_of_heat_by_branch": {"1": 21, "2": 25, "3": 24, "4": 2, "5": 8, "6": 1, "7 to 21": 18}, "modes_that_carry_the_most_heat": [{"branch": 3, "at": "q = (1/13, 0, 1/5)", "equivalent_wavevectors": 8, "frequency_cm-1": 57, "speed_km_per_s": 6.4, "lifetime_ps": 12, "percent_of_heat": 5.3}, {"branch": 3, "at": "q = (1/13, 0, 0)", "equivalent_wavevectors": 4, "frequency_cm-1": 46, "speed_km_per_s": 6.7, "lifetime_ps": 16, "percent_of_heat": 5.2}, {"branch": 1, "at": "q = (1/13, 0, 0)", "equivalent_wavevectors": 4, "frequency_cm-1": 24, "speed_km_per_s": 3.5, "lifetime_ps": 30, "percent_of_heat": 2.7}, {"branch": 1, "at": "q = (1/13, 0, 1/5)", "equivalent_wavevectors": 8, "frequency_cm-1": 30, "speed_km_per_s": 3.4, "lifetime_ps": 21, "percent_of_heat": 2.6}, {"branch": 3, "at": "q = (1/13, 1/13, 1/5)", "equivalent_wavevectors": 8, "frequency_cm-1": 68, "speed_km_per_s": 5.9, "lifetime_ps": 6.9, "percent_of_heat": 2.4}, {"branch": 2, "at": "q = (1/13, 0, 0)", "equivalent_wavevectors": 4, "frequency_cm-1": 24, "speed_km_per_s": 3.4, "lifetime_ps": 29, "percent_of_heat": 2.4}, {"branch": 3, "at": "q = (0, 0, 1/5)", "equivalent_wavevectors": 2, "frequency_cm-1": 37, "speed_km_per_s": 6.7, "lifetime_ps": 20, "percent_of_heat": 2.2}, {"branch": 2, "at": "q = (1/13, 1/13, 1/5)", "equivalent_wavevectors": 8, "frequency_cm-1": 45, "speed_km_per_s": 4.0, "lifetime_ps": 13, "percent_of_heat": 2.0}], "heat_capacity_weighted_anharmonic_linewidth_percent_of_frequency": 5.2, "cubic_forces_at_classical_thermal_displacements_percent_of_harmonic": 21, "four_phonon_percent_of_heat_carrying_phonons_scattering": 10, "tunnelling_percent_of_conductivity": 13}, "structure": {"cell": {"a": 3.801, "c": 12.308}, "sites": [["Sr", "2a", 0, 0, 0], ["La", "2a", 0, 0, 0.2796], ["Co", "2a", 0, 0, 0.6351], ["O", "2a", 0, 0, 0.4755], ["O", "2a", 0, 0, 0.7988], ["O", "4b", 0, 0.5, 0.1454]], "relaxed_in": "r²SCAN+U (U = 2.3 eV on Co)", "starting_structure": "a calculated one from the Materials Project"}, "ground_state": {"method": "r²SCAN+U", "program": "dft", "energy_above_hull_meV_per_atom": 6, "magnetic_order": "none"}, "notes_on_the_results": {"notes": ["The conductivity would be 10% higher without four-phonon scattering, and 1% lower in the relaxation-time approximation.", "Our own correction for the longest sound waves, which phono3py's mesh samples poorly, gives 11% of the conductivity.", "The grains' walls are taken to scatter every phonon. The conductivity in grains includes 0.48 W/(m K) of tunnelling, which was calculated again with the walls' scattering added to the modes' widths. The values by axis within one grain include tunnelling.", "Tunnelling isn't calculated again for the mean values without four-phonon scattering and with one isotope of each element, but is held at 0.48 W/(m K).", "By the fitted force constants, the lowest optical mode at Γ is 119 cm⁻¹, moving the atoms mostly perpendicular to c, with 50% of its kinetic energy on La and 47% on Sr; and the lowest mode of the waves that double the cell, at the zone-boundary point q = (0, 0, 1), is 74 cm⁻¹, moving the atoms mostly perpendicular to c, with 58% of its kinetic energy on La, 15% on O (11% on O3), 15% on Co and 11% on Sr. A mode can be low because its atoms are heavy, so these shares needn't show which atom is held most loosely.", "At 600 K its phonons are strongly damped. Heat then also shifts their frequencies, which is left out, and can change the value by a third or more.", "A separate calculation of its harmonic spectrum, by frozen waves, found no imaginary mode at its own wavevectors.", "The remaining notes are on the crystal's structure and ground state.", "The crystal's relaxation began in space group Aea2 with 14 atoms in the primitive cell, and ended within 0.03 Å of the higher symmetry of space group I4mm.", "The crystal lies 6 meV per atom above another structure of this formula, one from our own calculations in space group C2/m."]}, "run_times": {"this_property": ["Drawing of randomly displaced supercells: 1 s on 4 vCPUs (AMD EPYC).", "r²SCAN+U single point, 142 runs: from 9 s (21 atoms, 18 k-points) to 33 s (35 atoms, 15 k-points) on 4 vCPUs (AMD EPYC), summing to 45 min.", "r²SCAN+U single point, 10 runs: from 9 s (35 atoms, 20 k-points) to 17 s (35 atoms, 36 k-points) on 16 vCPUs (AMD EPYC), summing to 2.1 min.", "r²SCAN+U DFPT permittivity and Born charges with their ground state (7 atoms, 192 k-points, further k-points of its own for the field's response): 33 s on 16 vCPUs (AMD EPYC).", "phono3py and FourPhonon, phonon Boltzmann transport with three-phonon scattering and randomly sampled four-phonon processes, after a fit of force constants to given forces (7 atoms, 1,690 three-phonon q-points): 4.6 min on 16 vCPUs (AMD EPYC).", "Together these used 4.9 vCPU-hours."]}}